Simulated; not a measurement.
{"formula": "K3Ta(O2)4", "space_group": "I-42m", "property": "lattice thermal conductivity", "of": {"temperature_K": 300}, "method": {"name": "the phonons' Boltzmann equation by relaxation times, with three-phonon and isotope scattering, and wave-like tunnelling between branches, on forces from r²SCAN", "program": "The DFT code and phono3py 4.13, with our own scripts for the force constants", "known_error": "In our tests near 300 K, some in PBEsol, crystals that were too anharmonic for this method or had imaginary modes came out at 0.3 to 4 times the measured value."}, "notes": ["The crystal is taken as perfectly ordered, and any mixing of its elements on one kind of site, as in a solid solution, would usually lower the conductivity, and greatly if their masses differ widely.", "An element's sites are numbered in the order in which the structure lists them.", "Wavevectors q are in the reciprocal axes of the conventional cell.", "The values leave out spin–orbit coupling.", "The remaining notes are on the crystal's structure and ground state.", "In a wide-gap oxide of Ti, V, Nb, Ta, Mo or W, the gap in r²SCAN is typically 0 to 15% below the measured edge of absorption, by our tests."], "caution": "Some of these results are doubtful; see the notes after them.", "values": {"conductivity_W_per_m_K": null}, "structure": {"cell": {"a": 6.811, "c": 7.763}, "sites": [["K", "2a", 0, 0, 0], ["K", "4d", 0, 0.5, 0.25], ["Ta", "2b", 0, 0, 0.5], ["O", "8i", 0.1399, 0.1399, 0.3095], ["O", "8i", 0.2127, 0.2127, 0.4796]], "relaxed_in": "r²SCAN", "starting_structure": "a calculated one from the Materials Project"}, "ground_state": {"method": "r²SCAN", "program": "dft", "energy_above_hull_meV_per_atom": 122, "magnetic_order": "none"}, "notes_on_the_results": {"notes": ["The conductivity isn't settled, since the fitted force constants give imaginary phonons, among them one of 6i cm⁻¹ at the zone-boundary point q = (0, 0, 1) (in the Brillouin zone of I-42m), moving the atoms mostly along c, with 87% of its kinetic energy on K (87% on K2) and 13% on O, which may be the fit's error or a real instability.", "With the imaginary modes simply left out, phono3py gives 0.97 W/(m K) at 300 K, as a mean over directions, with principal values from 0.80 to 1.0. That is by relaxation times and tunnelling, and without four-phonon scattering. It may be far off, and counts as no value. In our test in DFT, five real crystals with modes of up to 110i cm⁻¹ came out at 0.3 to 1.9 times their measured conductivities.", "In its harmonic spectrum, by frozen waves, a mode at Γ or on the zone's boundary is too soft, beside the calculation's noise, to be sure of its frequency or that it's real."]}, "run_times": {"this_property": ["Drawing of randomly displaced supercells: 3 s on 4 vCPUs (Intel Xeon).", "r²SCAN single point, 118 runs: from 7 s (48 atoms, 4 k-points) to 52 s (60 atoms, 2×2×2 k-mesh) on 4 vCPUs, summing to 34 min.", "r²SCAN single point, 4 runs: from 7 s (60 atoms, 9 k-points) to 13 s (48 atoms, 2×2×2 k-mesh) on 16 vCPUs, summing to 44 s.", "r²SCAN DFPT permittivity and Born charges with their ground state (12 atoms, 75 k-points, further k-points of its own for the field's response): 7 s on 16 vCPUs (Intel Xeon).", "phono3py, harmonic phonons, after a fit of force constants to given forces (12 atoms, 686 q-points): 45 s on 16 vCPUs (AMD EPYC).", "phono3py, phonon Boltzmann transport by relaxation times with three-phonon scattering, after a fit of force constants to given forces (12 atoms, 686 q-points): 2.5 min on 16 vCPUs (AMD EPYC).", "Together these used 3.4 vCPU-hours."]}}